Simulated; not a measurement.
{"material": "amorphous SiO₂/largely crystalline HfO₂ with an oxide layer of 75% Li and 25% Dy", "family": "dipole layers between amorphous silica and largely crystalline hafnia", "design": {"dopant": "Li", "codopant": "Dy", "share": 25}, "added_cations_1e14_per_cm2": {"Dy": 1.81, "Li": 5.44}, "method": "Learned potentials made this structure. NEP89 quenched the two films, and PET-MAD relaxed them, and then, with every mass set to 25 u, melted the middle of the stack at 5000 K, held it at 3200 K for 4.5 ps, cooled it to 1400 K in 9 ps and then to 100 K, and relaxed it. r²SCAN in our DFT code at 500 eV (PAW, Γ point, dipole correction) then relaxed it for up to 12 steps, towards 0.12 eV/Å. Atoms tagged 0 stayed where the potentials put them, and those tagged 2 moved as one body. The undoped stacks' and crystalline oxides' values were calculated beforehand in our DFT code, with the same PAW files. A threshold shift is the vacuum step of a blank, which is the same stack with a layer of HfO₂, less this stack's. The learned potential is poor for open 4f shells, so it melted Y in place of Dy, and only the DFT relaxation tells the two apart. There Dy is trivalent, with its 4f electrons held in the core, so their levels are left out of the gap.", "check_against_measurements": "This method missed its check: for six elements, differences between mean shifts were 0.32 V off, where 0.25 was allowed and predicting no change gives 0.44. That supports a large change's direction, and not its size. The other quantities are unchecked. Measured with Dy alone, in other stacks: about −0.25 V from a 1 nm cap, of which an unknown share reached the interface (Van Elshocht et al., Journal of Vacuum Science and Technology B 27, 209, 2009). No measured shift was compared for Li.", "limits": "There is no silicon channel, gate metal or fixed charge, and the layer was put at the interface by hand. The potentials have no explicit long-range electrostatics. PET-MAD's energies favour large dipoles more than r²SCAN's do, so it probably exaggerates differences between layers. The slab's free faces can set its gap. The melt's height is fixed by an assumed volume for each oxide, which the added thickness mostly repeats.", "note": "This is one small glass. Its step scatters from glass to glass by 0.6 to 1.2 V, depending on the layer, so only the mean of many is a prediction. A state's shares are as our DFT code divides it among the atoms, and another division would give other shares.", "caution": "Some of these results are doubtful; see the notes after them.", "zero_of_the_shifts": "The blank only adds HfO₂ to HfO₂, which should shift nothing, yet its vacuum step lies 0.26 ± 0.05 V from that of the stack with no layer, for an unknown cause. So the zero of these shifts is unsure by about that much, and those from the blank were mostly more negative than the measured ones.", "threshold_shift_of_all_cells_V": {"mean": -0.707, "standard_error": 0.075, "cells": 128, "mean_from_the_stack_with_no_layer": -0.443}, "r2SCAN": {"vacuum_step_hafnia_less_silica_eV": -0.438, "slab_gap_eV": 4.229, "highest_filled_state_shares": {"O": 0.95, "Si": 0.0, "Hf": 0.03, "Dy": 0.0, "Li": 0.01}, "lowest_empty_state_shares": {"O": 0.62, "Si": 0.29, "Hf": 0.06, "Dy": 0.01, "Li": 0.02}, "threshold_shift_V": -1.202, "largest_force_left_eV_per_angstrom": 0.098, "dopants": {"Dy": {"effective_coordination_number": 5.17, "oxygen_bond_angstrom": 2.269, "share_of_its_oxygens_on_Si": 0.36, "share_of_its_oxygens_on_Hf": 0.91}, "Li": {"effective_coordination_number": 2.95, "oxygen_bond_angstrom": 1.912, "share_of_its_oxygens_on_Si": 0.33, "share_of_its_oxygens_on_Hf": 0.8}}, "Si_O_Si_bridges": 43, "oxygens_on_one_Si": 10, "O_O_bonds": 0}, "HSE06_on_that_structure": {"vacuum_step_hafnia_less_silica_eV": -0.552, "slab_gap_eV": 5.277}, "structure_from_the_learned_potentials": {"cell_angstrom": [10.5, 10.5, 28.0], "elements": "O O Si O Si O Si O O O O Si O Si O O Si O O O O O O Si O O O O Si O O O Si Si Si O O Si O O Si O Si O O Si Si O O Si O Si Si O Si Si O O O O O O O O O O O Si O O Si Si O O Hf Hf O O O Hf Hf O O O O Hf Hf O Hf O Hf Hf O O O O O O O Hf Hf O O O O O O O O O Hf Hf O O O Hf Hf O O Hf O Hf O O O O Hf O Hf Hf O Hf Hf O O O O O Hf O Hf O O O Dy Li Li Li O O Dy O O Li Li Li O O", "tags": "00001100111011010101000000110000100001011011001110101111010001100100101011122122111212212221211121221111211112211212122221222111222112221212122111111111111111", "positions_angstrom": [[2.664, 7.051, 7.567], [5.564, 3.476, 8.039], [6.219, 0.589, 7.069], [2.446, 10.055, 8.979], [5.485, 4.024, 11.768], [7.218, 9.716, 10.028], [6.163, 3.412, 6.538], [1.375, 8.033, 5.534], [8.748, 8.447, 11.675], [7.178, 6.941, 10.239], [0.446, 7.122, 12.276], [8.824, 4.387, 7.356], [5.101, 5.624, 11.963], [7.444, 9.706, 15.914], [7.292, 1.156, 8.181], [1.055, 4.644, 12.33], [5.41, 6.345, 6.045], [4.062, 7.076, 10.023], [6.736, 7.254, 5.735], [9.708, 0.079, 9.386], [0.376, 8.959, 7.786], [8.032, 5.595, 8.036], [9.531, 3.603, 8.597], [0.558, 3.048, 8.619], [3.46, 4.846, 8.617], [6.916, 9.828, 6.334], [3.801, 0.411, 14.402], [4.702, 3.488, 10.45], [0.179, 8.973, 6.188], [4.008, 6.889, 5.351], [3.392, 2.081, 8.639], [5.607, 4.732, 5.721], [0.729, 3.146, 11.73], [7.649, 8.38, 6.526], [3.836, 6.4, 8.494], [9.908, 4.815, 6.216], [5.872, 1.86, 6.072], [10.113, 7.809, 11.05], [5.21, 6.528, 7.643], [0.725, 8.873, 10.501], [8.105, 2.534, 11.942], [7.77, 8.082, 8.137], [4.698, 7.159, 11.575], [9.689, 6.89, 9.757], [9.162, 8.438, 5.889], [3.307, 0.58, 8.017], [8.22, 6.819, 9.026], [7.835, 1.842, 13.406], [9.637, 3.004, 11.886], [0.934, 4.253, 6.11], [1.638, 2.054, 12.462], [4.21, 3.451, 8.903], [8.093, 0.494, 9.501], [7.253, 0.844, 16.111], [0.707, 9.782, 9.134], [7.264, 8.411, 10.972], [0.987, 2.714, 5.489], [10.246, 3.061, 14.721], [1.383, 4.032, 7.64], [1.86, 5.415, 5.477], [4.829, 0.07, 7.765], [1.086, 3.055, 10.127], [7.908, 1.55, 10.691], [2.594, 0.757, 6.561], [7.766, 3.491, 6.557], [7.096, 3.795, 11.696], [0.278, 0.039, 5.681], [2.464, 6.873, 5.947], [3.776, 7.756, 12.798], [0.528, 1.597, 7.87], [0.273, 5.766, 13.267], [1.073, 1.298, 6.34], [7.729, 3.181, 18.361], [9.865, 4.921, 16.66], [9.001, 4.893, 18.433], [2.417, 8.644, 22.229], [0.947, 8.647, 20.835], [2.092, 8.573, 14.601], [8.918, 8.655, 20.628], [2.419, 1.642, 22.228], [9.919, 8.551, 18.152], [10.3, 7.931, 16.262], [1.577, 2.091, 16.396], [1.272, 10.395, 22.649], [6.05, 9.056, 15.361], [2.418, 5.14, 22.226], [10.335, 3.393, 21.113], [10.332, 3.298, 19.005], [7.672, 5.145, 22.213], [3.716, 6.892, 22.598], [5.081, 6.894, 21.123], [1.087, 4.079, 15.883], [3.715, 10.393, 22.604], [2.48, 0.342, 18.336], [9.905, 6.779, 18.977], [0.417, 0.425, 14.444], [8.918, 1.644, 20.631], [10.211, 10.454, 18.981], [0.95, 5.142, 20.83], [5.079, 10.394, 21.125], [3.485, 5.031, 18.495], [5.905, 8.281, 11.817], [4.715, 5.235, 17.002], [1.561, 8.316, 18.069], [3.664, 8.648, 20.643], [3.704, 8.306, 16.541], [7.322, 5.689, 17.694], [4.943, 10.382, 18.935], [8.641, 9.726, 14.837], [6.193, 8.645, 20.829], [5.082, 3.393, 21.122], [9.244, 1.314, 15.008], [4.978, 3.514, 19.026], [6.196, 1.642, 20.836], [9.678, 1.411, 16.999], [10.337, 6.894, 21.111], [3.464, 8.904, 18.532], [8.968, 6.897, 22.581], [6.525, 10.392, 22.647], [7.67, 8.645, 22.214], [8.921, 5.146, 20.628], [6.253, 3.976, 17.205], [1.271, 3.394, 22.649], [8.967, 10.397, 22.591], [3.668, 1.641, 20.642], [4.971, 2.226, 16.758], [2.052, 1.575, 14.37], [2.574, 3.492, 14.647], [7.673, 1.643, 22.218], [10.333, 10.397, 21.116], [3.716, 3.39, 22.598], [4.099, 8.956, 14.616], [0.866, 1.689, 18.222], [6.196, 5.145, 20.828], [6.526, 3.398, 22.644], [1.274, 6.891, 22.644], [4.365, 7.006, 18.952], [8.966, 3.396, 22.584], [1.737, 7.378, 16.201], [3.667, 5.14, 20.642], [4.007, 1.726, 18.421], [0.949, 1.645, 20.833], [6.527, 6.896, 22.642], [8.037, 9.241, 17.414], [8.113, 1.074, 18.429], [9.284, 6.394, 15.573], [10.401, 9.148, 14.701], [3.311, 4.347, 13.286], [6.967, 3.644, 15.419], [1.231, 5.923, 14.618], [5.779, 2.04, 14.666], [2.04, 5.564, 17.142], [4.897, 3.259, 13.046], [5.759, 6.779, 17.568], [1.983, 8.153, 12.736], [8.615, 4.207, 14.652], [9.285, 5.683, 13.766], [2.492, 3.134, 18.532]]}, "structure_after_r2SCAN": {"cell_angstrom": [10.5, 10.5, 28.0], "elements": "O O Si O Si O Si O O O O Si O Si O O Si O O O O O O Si O O O O Si O O O Si Si Si O O Si O O Si O Si O O Si Si O O Si O Si Si O Si Si O O O O O O O O O O O Si O O Si Si O O Hf Hf O O O Hf Hf O O O O Hf Hf O Hf O Hf Hf O O O O O O O Hf Hf O O O O O O O O O Hf Hf O O O Hf Hf O O Hf O Hf O O O O Hf O Hf Hf O Hf Hf O O O O O Hf O Hf O O O Dy Li Li Li O O Dy O O Li Li Li O O", "tags": "00001100111011010101000000110000100001011011001110101111010001100100101011122122111212212221211121221111211112211212122221222111222112221212122111111111111111", "positions_angstrom": [[2.664, 7.051, 7.567], [5.564, 3.476, 8.039], [6.219, 0.589, 7.069], [2.446, 10.055, 8.979], [5.368, 4.056, 11.772], [7.188, 9.706, 10.006], [6.163, 3.412, 6.538], [1.375, 8.033, 5.534], [8.709, 8.448, 11.643], [7.149, 6.935, 10.228], [0.352, 7.043, 12.2], [8.824, 4.387, 7.356], [5.047, 5.662, 11.908], [7.132, 9.591, 15.678], [7.292, 1.156, 8.181], [0.947, 4.575, 12.251], [5.41, 6.345, 6.045], [4.026, 7.116, 9.974], [6.736, 7.254, 5.735], [9.695, 0.073, 9.391], [0.376, 8.959, 7.786], [8.032, 5.595, 8.036], [9.531, 3.603, 8.597], [0.558, 3.048, 8.619], [3.46, 4.846, 8.617], [6.916, 9.828, 6.334], [3.524, 0.332, 14.266], [4.655, 3.476, 10.441], [0.179, 8.973, 6.188], [4.008, 6.889, 5.351], [3.392, 2.081, 8.639], [5.607, 4.732, 5.721], [0.595, 3.086, 11.673], [7.649, 8.38, 6.526], [3.836, 6.4, 8.494], [9.908, 4.815, 6.216], [5.872, 1.86, 6.072], [10.061, 7.799, 11.011], [5.21, 6.528, 7.643], [0.704, 8.864, 10.505], [7.969, 2.54, 11.866], [7.77, 8.082, 8.137], [4.636, 7.18, 11.524], [9.669, 6.898, 9.709], [9.162, 8.438, 5.889], [3.307, 0.58, 8.017], [8.192, 6.816, 9.021], [7.624, 1.775, 13.261], [9.498, 3.008, 11.763], [0.934, 4.253, 6.11], [1.428, 1.926, 12.371], [4.21, 3.451, 8.903], [8.076, 0.48, 9.489], [6.936, 0.723, 15.89], [0.703, 9.78, 9.138], [7.216, 8.409, 10.96], [0.987, 2.714, 5.489], [9.969, 2.946, 14.558], [1.383, 4.032, 7.64], [1.86, 5.415, 5.477], [4.829, 0.07, 7.765], [1.079, 3.03, 10.109], [7.8, 1.568, 10.611], [2.594, 0.757, 6.561], [7.766, 3.491, 6.557], [6.971, 3.81, 11.69], [0.278, 0.039, 5.681], [2.464, 6.873, 5.947], [3.631, 7.766, 12.662], [0.528, 1.597, 7.87], [0.088, 5.672, 13.14], [1.073, 1.298, 6.34], [7.32, 3.076, 18.129], [9.471, 4.817, 16.406], [8.592, 4.793, 18.174], [1.963, 8.529, 21.981], [0.492, 8.532, 20.587], [1.795, 8.476, 14.388], [8.463, 8.54, 20.38], [1.965, 1.527, 21.98], [9.563, 8.432, 17.908], [9.957, 7.828, 16.014], [1.201, 1.886, 16.232], [0.817, 10.28, 22.401], [5.738, 8.944, 15.142], [1.964, 5.025, 21.978], [9.88, 3.278, 20.865], [9.915, 3.195, 18.762], [7.217, 5.031, 21.965], [3.262, 6.778, 22.35], [4.627, 6.78, 20.875], [0.771, 3.934, 15.802], [3.26, 10.278, 22.356], [2.076, 0.226, 18.15], [9.505, 6.662, 18.724], [0.122, 0.289, 14.252], [8.464, 1.53, 20.383], [9.785, 10.336, 18.751], [0.495, 5.028, 20.582], [4.624, 10.279, 20.877], [3.098, 4.947, 18.261], [5.841, 8.293, 11.778], [4.3, 5.123, 16.737], [1.179, 8.244, 17.841], [3.209, 8.533, 20.395], [3.38, 8.189, 16.365], [6.912, 5.593, 17.453], [4.541, 10.29, 18.688], [8.315, 9.614, 14.592], [5.739, 8.531, 20.581], [4.628, 3.278, 20.874], [8.973, 1.198, 14.825], [4.558, 3.398, 18.777], [5.741, 1.528, 20.588], [9.298, 1.331, 16.82], [9.882, 6.78, 20.863], [3.077, 8.811, 18.315], [8.514, 6.783, 22.333], [6.071, 10.277, 22.399], [7.216, 8.531, 21.966], [8.467, 5.032, 20.38], [5.861, 3.886, 16.976], [0.817, 3.28, 22.401], [8.512, 10.282, 22.343], [3.213, 1.526, 20.394], [4.618, 2.089, 16.522], [1.761, 1.438, 14.279], [2.266, 3.366, 14.582], [7.218, 1.528, 21.971], [9.879, 10.282, 20.868], [3.261, 3.275, 22.35], [3.794, 8.88, 14.478], [0.454, 1.551, 18.06], [5.741, 5.031, 20.58], [6.072, 3.283, 22.396], [0.819, 6.777, 22.396], [3.977, 6.886, 18.726], [8.512, 3.281, 22.336], [1.396, 7.294, 15.992], [3.213, 5.026, 20.394], [3.597, 1.63, 18.164], [0.495, 1.531, 20.586], [6.073, 6.781, 22.394], [7.696, 9.121, 17.171], [7.691, 0.966, 18.194], [8.958, 6.325, 15.323], [10.07, 9.021, 14.418], [3.065, 4.272, 13.291], [6.643, 3.536, 15.227], [0.972, 5.79, 14.521], [5.498, 1.896, 14.49], [1.623, 5.506, 17.007], [4.686, 3.307, 13.002], [5.322, 6.68, 17.282], [1.831, 8.164, 12.517], [8.356, 4.125, 14.54], [9.07, 5.579, 13.529], [2.073, 3.05, 18.242]]}, "notes_on_the_results": {"known_limit": "Where our DFT code holds a lanthanide's 4f shell in the core, it uses pslibrary's PAW files with an added f projector. That projector was set by agreement with VASP, so a repeat in VASP isn't wholly independent. "}, "run_times": ["melt and quench of 2 cells with the learned potential PET-MAD, 64 runs (158 atoms): 2,567 to 4,824 s each on 4 vCPUs (AMD EPYC, Intel Xeon).", "r²SCAN relaxation in our DFT code, 128 runs (158 atoms): 110 to 700 s each on 16 vCPUs (AMD EPYC, Intel Xeon).", "HSE06 single point in our DFT code, 4 runs (158 atoms): 462 to 659 s each on 16 vCPUs (AMD EPYC)."]}